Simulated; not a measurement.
{"formula": "Mn3TeO8", "space_group": "Cmc2_1", "property": "electric field gradients and quadrupole couplings", "method": {"name": "r²SCAN+U (U = 1.7 eV on Mn)", "program": "dft", "known_error": "In our tests on 74 crystals, none a known magnet or with a U, 83 quadrupole couplings lay typically 10% from the measured ones, but small ones can be far off, and in four salts with nearly degenerate d orbitals Fe's Mössbauer splittings were mostly 1.6 to 3 times too large."}, "notes": ["The gradients are for atoms at rest. Vzz is the tensor's principal value of largest size. A coupling is the size of eQVzz/h, for the isotope's tabulated quadrupole moment Q (Stone, IAEA, INDC(NDS)-0833, 2021). A site's number counts its element's sites in the structure's order.", "Spin–orbit coupling is left out, which can move the gradients at and beside Te. In our tests it moved some heavy elements' by next to nothing, and Bi's in Bi₂Se₃ by over half.", "The remaining notes are on the crystal's structure and ground state.", "In our tests on oxides, the gap in r²SCAN with a U missed measured ones by 0.5 eV on average, and was about as often too wide as too narrow.", "r²SCAN+U can choose the wrong magnetic order, or give one to a crystal that really has none.", "With a U, an order of the d orbitals can distort a crystal far more than it really does."], "caution": "Some of these results are doubtful; see the notes after them.", "values": {"sites": {"Mn1": {"Vzz_1e21_V_per_m2": -1.88, "asymmetry": 0.25, "Vzz_axis": "towards a neighbouring O", "isotope": "55Mn", "quadrupole_coupling_size_MHz": 15.0, "highest_NQR_line_MHz": 4.44}, "Mn2": {"Vzz_1e21_V_per_m2": 2.6, "asymmetry": 0.52, "isotope": "55Mn", "quadrupole_coupling_size_MHz": 20.7, "highest_NQR_line_MHz": 5.93}, "Te": {"Vzz_1e21_V_per_m2": 6.11, "asymmetry": 0.69}, "O1": {"Vzz_1e21_V_per_m2": -5.07, "asymmetry": 0.63, "isotope": "17O", "quadrupole_coupling_size_MHz": 3.14, "highest_NQR_line_MHz": 0.882}, "O2": {"Vzz_1e21_V_per_m2": 11.6, "asymmetry": 0.78, "isotope": "17O", "quadrupole_coupling_size_MHz": 7.21, "highest_NQR_line_MHz": 1.98}, "O3": {"Vzz_1e21_V_per_m2": -4.24, "asymmetry": 0.69, "isotope": "17O", "quadrupole_coupling_size_MHz": 2.62, "highest_NQR_line_MHz": 0.73}, "O4": {"Vzz_1e21_V_per_m2": 8.66, "asymmetry": 0.57, "isotope": "17O", "quadrupole_coupling_size_MHz": 5.36, "highest_NQR_line_MHz": 1.52}, "O5": {"Vzz_1e21_V_per_m2": -9.23, "asymmetry": 0.9, "isotope": "17O", "quadrupole_coupling_size_MHz": 5.72, "highest_NQR_line_MHz": 1.54}, "O6": {"Vzz_1e21_V_per_m2": 12.7, "asymmetry": 0.66, "isotope": "17O", "quadrupole_coupling_size_MHz": 7.86, "highest_NQR_line_MHz": 2.2}}}, "structure": {"cell": {"a": 5.747, "b": 10.486, "c": 9.171}, "sites": [["Mn", "4a", 0, 0.1738, 0], ["Mn", "8b", 0.2478, 0.4219, 0.0044], ["Te", "4a", 0, 0.3168, 0.7262], ["O", "4a", 0, 0.0084, 0.9158], ["O", "4a", 0, 0.1616, 0.6133], ["O", "4a", 0, 0.3336, 0.0969], ["O", "4a", 0, 0.4654, 0.8603], ["O", "8b", 0.2161, 0.2423, 0.8668], ["O", "8b", 0.2441, 0.3952, 0.6174]], "relaxed_in": "r²SCAN+U (U = 1.7 eV on Mn)", "starting_structure": "a calculated one from the Alexandria database"}, "ground_state": {"method": "r²SCAN+U", "program": "dft", "energy_above_hull_meV_per_atom": 67, "magnetic_order": "antiferromagnetic"}, "notes_on_the_results": {"notes": ["By Löwdin's projections, Mn1's d orbitals hold 4.96 electrons, and dxy + dx²−y² − (dxz + dyz)/2 − dz² is 0.00, with z along the axis of Vzz; Mn2's d orbitals hold 5.03 electrons, and dxy + dx²−y² − (dxz + dyz)/2 − dz² is +0.20, with z along the axis of Vzz. These counts move charge from anions to cations, so they compare only between sites with like neighbours, and to about 0.03 electron. A positive imbalance makes Vzz more positive, but uneven p orbitals, which aren't counted, often outweigh it.", "The gradients are those of the magnetic state, whose order, uneven filling of the orbitals or slight distortion can give a site a gradient or an asymmetry that the structure's symmetry forbids. Where it makes a site's atoms differ, the largest is given. Vzz runs from +2.38 to +2.60 at Mn2 and from −9.23 to −8.83 at O5. An NQR line leaves out the hyperfine field of that order, which would split it.", "Where the asymmetry is near 1, Vzz's sign and axis say little.", "The remaining notes are on the crystal's structure and ground state.", "The crystal's relaxation began in space group P6_3mc with 24 atoms in the primitive cell, and didn't keep that symmetry.", "Another structure of this formula, one from OQMD in space group P1, lies 38 meV per atom below the crystal.", "The electrons with a U may settle in several states, and this is the lowest that a search found in this cell."]}, "run_times": {"this_property": ["r²SCAN+U single point with electric field gradients (48 atoms, 64 k-points, spin-polarised): 5.2 min on 16 vCPUs (Intel Xeon).", "r²SCAN+U single point (48 atoms, 64 k-points, spin-polarised): 5.2 min on 16 vCPUs (Intel Xeon).", "Together these used 2.8 vCPU-hours."]}}